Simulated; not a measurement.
{"formula": "ZrTi2Co3", "space_group": "P4/mmm", "property": "electric field gradients and quadrupole couplings", "method": {"name": "r²SCAN", "program": "dft", "known_error": "In our tests on 74 crystals, none a known magnet or with a U, 83 quadrupole couplings lay typically 10% from the measured ones, but small ones can be far off, and in four salts with nearly degenerate d orbitals Fe's Mössbauer splittings were mostly 1.6 to 3 times too large."}, "notes": ["The gradients are for atoms at rest. Vzz is the tensor's principal value of largest size. A coupling is the size of eQVzz/h, for the isotope's tabulated quadrupole moment Q (Stone, IAEA, INDC(NDS)-0833, 2021). A site's number counts its element's sites in the structure's order.", "The gradients are those of the magnetic state, whose order, uneven filling of the orbitals or slight distortion can give a site a gradient or an asymmetry that the structure's symmetry forbids. Where it makes a site's atoms differ, the largest is given. An NQR line leaves out the hyperfine field of that order, which would split it.", "The remaining notes are on the crystal's structure and ground state.", "r²SCAN puts the magnetic metals Cr, Fe and Co too low in energy beside many of their compounds, so one that has been made can seem unstable, most of all where that element is among its competing phases.", "r²SCAN can give a metal moments that are too large, or that the real one lacks, and can choose the wrong order."], "caution": "Some of these results are doubtful; see the notes after them.", "values": {"sites": {"Zr": {"Vzz_1e21_V_per_m2": -3.19, "asymmetry": 0.0, "isotope": "91Zr", "quadrupole_coupling_size_MHz": 13.6, "highest_NQR_line_MHz": 4.07}, "Ti": {"Vzz_1e21_V_per_m2": 0.54, "asymmetry": 0.0, "isotope": "49Ti", "quadrupole_coupling_size_MHz": 3.21, "highest_NQR_line_MHz": 0.687}, "Co1": {"Vzz_1e21_V_per_m2": -1.98, "asymmetry": 0.0, "Vzz_axis": "along c (towards a neighbouring Co)", "isotope": "59Co", "quadrupole_coupling_size_MHz": 20.1, "highest_NQR_line_MHz": 4.3}, "Co2": {"Vzz_1e21_V_per_m2": 0.78, "asymmetry": 0.0, "Vzz_axis": "along c", "isotope": "59Co", "quadrupole_coupling_size_MHz": 7.94, "highest_NQR_line_MHz": 1.7}}}, "structure": {"cell": {"a": 3.047, "c": 9.266}, "sites": [["Zr", "1a", 0, 0, 0], ["Ti", "2g", 0, 0, 0.3403], ["Co", "1d", 0.5, 0.5, 0.5], ["Co", "2h", 0.5, 0.5, 0.1892]], "relaxed_in": "r²SCAN", "starting_structure": "a calculated one from the Alexandria database"}, "ground_state": {"method": "r²SCAN", "program": "dft", "energy_above_hull_meV_per_atom": 24, "magnetic_order": "ferromagnetic"}, "notes_on_the_results": {"notes": ["By Löwdin's projections, Co1's d orbitals hold 7.79 electrons, and dxy + dx²−y² − (dxz + dyz)/2 − dz² is −0.02, with z along the axis of Vzz; Co2's d orbitals hold 7.78 electrons, and dxy + dx²−y² − (dxz + dyz)/2 − dz² is +0.02, with z along the axis of Vzz. These counts move charge from anions to cations, so they compare only between sites with like neighbours, and to about 0.03 electron. A positive imbalance makes Vzz more positive, but uneven p orbitals, which aren't counted, often outweigh it.", "At Zr and Ti, a coarser mesh of k-points may change the gradient by up to a quarter, or by 0.04 × 10²¹ V/m² where it is small."]}, "run_times": {"this_property": ["r²SCAN single point with electric field gradients, 2 runs (6 atoms, spin-polarised): 40 s (2,250 k-points) and 67 s (4,332 k-points) on 16 vCPUs (AMD EPYC).", "r²SCAN single point (6 atoms, 1,024 k-points, spin-polarised): 65 s on 4 vCPUs (AMD EPYC).", "Together these used 33 vCPU-minutes."]}}